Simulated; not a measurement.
{"reaction": "[Pb(CH₂N₅)(H₂O)₄]⁺ ⇌ [Pb(CH₂N₅)(OH)(H₂O)₃] + H⁺", "what": "Loss of a proton from Pb(II) with 1 × 5-aminotetrazolate, at a net charge of +1", "ligand": {"name": "5-aminotetrazolate", "as_a_neutral_molecule": "CH₃N₅", "SMILES_without_its_movable_protons,_and_with_its_donors_numbered": "Nc1[n-:1][n:2][n:3][n:4]1"}, "about": "An equilibrium in water at 25 °C and infinite dilution, of the sort that decides what wet etches, cleans and polishes dissolve and keep in solution. A complex here has one central atom, and is given in its lowest form found, with whatever number of bound waters that has. Ions and ligands are crossed to fill series, so many of these species would really precipitate, polymerise or react further, or form too slowly to be seen, and none of that is considered.", "series": ["Loss of a proton from M(II) with 1 × 5-aminotetrazolate, at a net charge of +1", "Loss of a proton from Pb(II) with 1 × L, at a net charge of +1", "Loss of a proton from Pb(II) with n × 5-aminotetrazolate, at a net charge of +2 − n", "Loss of a proton from Pb(II) with 1 × 5-aminotetrazolate, at a net charge of q"], "method": {"solvent": "There are two models of the water, both inside a continuum. The fuller one gives each solute 12 explicit outer waters, beyond any that are bound to its centre. The other has no outer waters. The continuum has no hydrogen bonds, and hydrates small or highly charged ions too weakly, so without outer waters a reaction that neutralises charge is often too favourable by many powers of ten.", "structures": "The learned potential OrbMol-v2, with a cheap continuum and corrections from DFT, searched the number of bound waters, the donors, the protons' places, the shape and the conformation. The lowest forms were then relaxed in B3LYP-D4 by PySCF, in C-PCM water with SMD's radii, with def2-SVP on H to F, def2-TZVP on heavier atoms (less the main groups' f functions), and diffuse functions on N, chalcogens and halogens. They were ranked by their free energy in ωB97M-V, the main method, less 8 kJ/mol for each bound water, which is our estimate of its gain from outer waters. The lowest was given outer waters, as were any close second and any likely form with one or two more bound waters, which may last only among outer ones. The lowest of those was then taken, by that method and the potential's vibrations, or by DFT's own where those were in doubt. It's used in every method. The model with no outer waters uses the form from which that cluster was begun, which needn't be its own lowest. Except under its clusters, a species is described below as it is with no outer waters.", "outer_waters": "The learned potential searched about 250 arrangements of the outer waters on that form, and B3LYP-D4 relaxed the whole of the likeliest cluster in which the solute keeps its protons and ligands. Its vibrations are from one-sided differences of DFT's forces, less the potential's estimate of their anharmonic error. A solute X has the chemical potential of X(H₂O)₁₂, less that of (H₂O)₁₂ at a twelfth of the liquid's concentration. One minimum so stands for the liquid's many arrangements. Bound waters may come off as it relaxes, which leaves more than 12 outer ones, and those further ones are subtracted at water's own chemical potential. The solute's conformation isn't searched again among the waters, so it may keep an inner hydrogen bond that they would really open. A free ligand, or an ion with only water's ligands, usually has the mean of two or three independent searches. Any CCSD(T) value with outer waters is ωB97M-V's, plus what CCSD(T) changes in the reaction without them, in which each proton is for this counted as H₃O⁺ less H₂O. There is none if a species has another form among the waters.", "free_energies": "All methods share the terms for nuclear motion: a rigid rotor with B3LYP-D4's unscaled harmonic vibrations, from differences of its forces, with Grimme's free-rotor entropy for modes under about 100 cm⁻¹. Small imaginary wavenumbers, which waters' nearly free turns often give, count as real. The terms include the spin's multiplicity and the symmetry number, which for a complex and its clusters is that of its donors on the nearest ideal polyhedron, halved if it's chiral and its ligand isn't. A linear complex has the whole molecule's, if that is larger. Other forms, conformers and orbital degeneracy aren't counted. Solutes are at 1 mol/L, and water is the pure liquid.", "energies": "Final energies are single points by PySCF, in the def2-TZVPD basis with density fitting, in SMD's continuum of water at 25 °C, with SMD18's radii for Br and I and at least 2 Å for each metal. Elements past Kr have def2's scalar-relativistic core potentials, and there is no other relativity, no spin–orbit coupling and no counterpoise correction. The second continuum is C-PCM, with 1.2 times the van der Waals radii (1.32 Å for H, and at least 2.4 Å for metals) and no surface tensions. The values in a vacuum are on the same structures. There most ions with two or more negative charges don't bind their last electrons, which only the basis holds in. CCSD(T) is a composite estimate of its basis limit in a vacuum, with ωB97M-V's solvation energy added: Hartree–Fock in quadruple zeta, MP2's correlation extrapolated from triple and quadruple zeta (both by PySCF), and Psi4's DLPNO-CCSD(T) less its local MP2 in triple zeta, with its normal cut-offs, but for a tight one on pairs and looser ones on triples. The bases are jun-cc-pV(n+d)Z for H, B to F and Al to Cl, cc-pwCVnZ for the d block, and aug-cc-pwCVnZ less its highest diffuse shell for the heavier p block, with core potentials from Cu on. The d block's outer cores and the heavier p block's d shells are correlated, and other cores are frozen. On 14 small reactions of ours, the local approximation was 0.014 eV (0.6% of their mean size) from canonical CCSD(T) on average, and at most 0.04 eV (3%), and bound every complex a little too weakly.", "water": "With outer waters, a water molecule's chemical potential is the step from (H₂O)₁₂ to (H₂O)₁₃, by the means of about 16 searches of each. Without them, it's that of one molecule in the continuum, at 55.34 mol/L.", "protons": "With outer waters, the proton's chemical potential is calculated, as the step from (H₂O)₁₂ to H⁺(H₂O)₁₂. Without them it isn't calculated: its hydration free energy is −1112.5 kJ/mol, which Tissandier and colleagues derived from measurements (as given by Kelly, Cramer and Truhlar, J. Phys. Chem. B 111, 408).", "properties": "Charges, spins and Wiberg's bond orders are of ωB97M-V's orbitals in SMD, in intrinsic atomic orbitals that are built on the free atoms' Hartree–Fock orbitals. The frontier levels are that calculation's too, where the lowest empty one is often a diffuse state, and the dipole is about the centre of mass.", "tests": "Of 464 species that were searched again with twice the starts, 13 came out over 14 kJ/mol lower with outer waters, which is 2.5 powers of ten in a constant, and 13 as much higher. The largest fall was 25 kJ/mol. Of 925 searches of outer waters on ions that had several, 1 ended over 25 kJ/mol above their middle one, or the lower of two. Such a stray is left out, but wouldn't be noticed in a complex with a ligand, which nearly always has only one. In 189 reactions with no outer waters, ωB97M-V/def2-QZVPPD was 2.9 kJ/mol from the main method on average (4.2% of their free energies' mean size). In 189 reactions with no outer waters, ωB97M-V by Psi4 was 0.9 kJ/mol from the main method on average (1.3% of their free energies' mean size).", "runs": "The runs below include those on rival forms, whose warnings needn't apply to the forms that are used."}, "results": [{"model": "with 12 outer waters", "equation": "[Pb(CH₂N₅)(H₂O)₄]⁺ ⇌ [Pb(CH₂N₅)(OH)(H₂O)₃] + H⁺", "known_error": "Against 183 pKa values of complexes and oxoacids that were measured, or follow from measured constants, ωB97M-V's values with 12 outer waters were 1.6 powers of ten off on average (26% of their mean size), with a mean error of −0.3. The other methods' average misses were: PBE0-D3(BJ) 2.2, r²SCAN-D4 2.6, CCSD(T) 2.1 (on 81). Between like-charged cases that differ only in the ion or the ligand, the 1548 changes were off by 55% of their measured mean size, and 90% of the 1221 of a power of ten or more had the right sign. Within one oxidation state, the 563 changes were off by 80% of their measured mean size, and 85% of the 362 of a power of ten or more had the right sign. The check of ωB97M-V, whose marks were 2 powers of ten, 50% and 85%, was missed. For the 50 with this case's charges, the mean error was −0.1, with a standard deviation of 2.5. For the 4 with this ion, the mean error was −1.1. Too few have this ligand to give an error for those.", "scatter": "Independent searches of one solute's outer waters scatter by about 6 kJ/mol, which here is a standard deviation of about 1.4 in the value.", "pKa": {"ωB97M-V": 7.6, "PBE0-D3(BJ)": 6.5, "r²SCAN-D4": 5.2, "CCSD(T)": 6.8}, "agreement": "The 4 methods agree in sign, and span 2.4, or 32% of ωB97M-V's value. They share the structures and the model of the water, whose errors aren't in that spread."}, {"model": "with no outer waters", "equation": "[Pb(CH₂N₅)(H₂O)₄]⁺ ⇌ [Pb(CH₂N₅)(OH)(H₂O)₃] + H⁺", "known_error": "Against 184 pKa values of complexes and oxoacids that were measured, or follow from measured constants, ωB97M-V's values with no outer waters were 3.7 powers of ten off on average (61% of their mean size), with a mean error of −1.6. The other methods' average misses were: PBE0-D3(BJ) 3.7, r²SCAN-D4 3.6, LC-ωPBE-D3(BJ) 3.8, CCSD(T) 4.3 (on 98). Between like-charged cases that differ only in the ion or the ligand, the 1583 changes were off by 91% of their measured mean size, and 87% of the 1256 of a power of ten or more had the right sign. Within one oxidation state, the 564 changes were off by 118% of their measured mean size, and 85% of the 363 of a power of ten or more had the right sign. The check of ωB97M-V, whose marks were 2 powers of ten, 50% and 85%, was missed. For the 50 with this case's charges, the mean error was −2.6, with a standard deviation of 3.1. For the 4 with this ion, the mean error was −1.7. Too few have this ligand to give an error for those.", "pKa": {"ωB97M-V": 7.8, "PBE0-D3(BJ)": 10.4, "r²SCAN-D4": 8.8, "LC-ωPBE-D3(BJ)": 10.7, "CCSD(T)": 8.7}, "agreement": "The 5 methods agree in sign, and span 2.9, or 37% of ωB97M-V's value. They share the structures and the model of the water, whose errors aren't in that spread.", "in_another_continuum": {"ωB97M-V in C-PCM": 5.1}}], "free_energy's_parts_kJ_per_mol": {"ωB97M-V energy in a vacuum": 1027.4, "ωB97M-V SMD solvation": 184.3, "the protons' cited hydration": -1112.5, "B3LYP-D4 nuclear motion, with spin and symmetry": -54.5, "total with no outer waters": 44.7, "ωB97M-V change to the model with outer waters": -1.5, "total with 12 outer waters": 43.2}, "species": [{"species": "[Pb(CH₂N₅)(H₂O)₄]⁺", "spin": "singlet", "coordination_number": 5, "shape": "irregular, and nearest to square pyramidal", "bonds_to_the_centre": [{"donor": "ring N (like atom 2) of CH₂N₅", "B3LYP-D4_lengths_Å": [2.467], "ωB97M-V_bond_orders": [0.38]}, {"donor": "H₂O", "B3LYP-D4_lengths_Å": [2.608, 2.609, 2.622, 2.631], "ωB97M-V_bond_orders": [0.21, 0.22, 0.2, 0.21]}], "ωB97M-V_charges_e": {"Pb": 1.3, "CH₂N₅": -0.63, "H₂O, on average": 0.08}, "most_positive_proton": {"on": "O", "ωB97M-V_charge_e": 0.426, "B3LYP-D4_bond_length_Å": 0.971}, "ωB97M-V_levels_eV": {"highest filled": -8.829, "lowest empty": 0.601}, "ωB97M-V_dipole_D": 10.59, "ωB97M-V_SMD_solvation_energy_kJ_per_mol": -366.7, "CCSD_T1_diagnostic": 0.013, "B3LYP-D4_zero_point_energy_kJ_per_mol": 389.2, "symmetry_number": 4, "searched": {"relaxations by the learned potential": 660, "constitutions ranked by DFT": 96, "forms that DFT began to relax": 15}, "other_forms": [{"form": "[Pb(CH₂N₅)(H₂O)₃]⁺", "spin": "singlet", "shape": "seesaw", "donors": {"ring N (like atom 1) of CH₂N₅": 1, "H₂O": 3}, "free_energy_above_it_with_no_outer_waters_kJ_per_mol": {"ωB97M-V": 0.9, "PBE0-D3(BJ)": 2.0, "r²SCAN-D4": 6.2, "LC-ωPBE-D3(BJ)": 0.3}}, {"form": "[Pb(CH₃N₅)(OH)(H₂O)]⁺", "spin": "singlet", "shape": "trigonal pyramidal", "donors": {"ring N (like atom 1) of CH₃N₅": 1, "H₂O": 1, "OH": 1}, "the_ligands'_movable_protons_are_on": {"ring N (like atom 1)": 1}, "free_energy_above_it_with_no_outer_waters_kJ_per_mol": {"ωB97M-V": 4.6, "PBE0-D3(BJ)": 2.5, "r²SCAN-D4": 6.8, "LC-ωPBE-D3(BJ)": -5.1}}], "B3LYP-D4_atoms_Å": "Pb 0.000 0.000 0.000; N 0.444 -3.897 4.234; C 0.696 -3.268 3.041; N 0.109 -2.130 2.642; N 0.598 -1.933 1.412; N 1.425 -2.881 1.081; N 1.518 -3.752 2.087; H 0.089 -3.299 4.975; H 1.167 -4.540 4.544; O 2.026 0.805 1.432; O 1.793 -1.463 -1.252; O -1.182 0.249 2.313; O -1.841 -1.802 -0.489; H 2.037 1.772 1.520; H 1.981 0.473 2.344; H 1.420 -1.850 -2.060; H 1.887 -2.215 -0.618; H -2.146 0.192 2.216; H -0.905 -0.608 2.730; H -2.072 -2.328 0.294; H -2.677 -1.396 -0.771", "forms_compared_with_outer_waters": {"about": "Each is from its own search, and as DFT left it. Their free energies are by ωB97M-V and the learned potential's vibrations, and are unsure by about 10 kJ/mol. ", "forms": [{"form": "[Pb(CH₂N₅)(H₂O)₄]⁺", "spin": "singlet", "shape": "square pyramidal", "donors": {"ring N (like atom 2) of CH₂N₅": 1, "H₂O": 4}, "free_energy_kJ_per_mol": 0}, {"form": "[Pb(CH₂N₅)(H₂O)₅]⁺", "spin": "singlet", "shape": "pentagonal pyramidal", "donors": {"ring N (like atom 2) of CH₂N₅": 1, "H₂O": 5}, "free_energy_kJ_per_mol": 8}]}, "its_clusters_with_outer_waters": [{"hydrogen_bonds_given_to_the_outer_waters": 6, "hydrogen_bonds_taken_from_them": 6, "ωB97M-V_charge_on_them_e": 0.12, "B3LYP-D4_bonds_to_the_centre_Å": {"ring N (like atom 2) of CH₂N₅": [2.503], "H₂O": [2.542, 2.625, 2.638, 2.645]}, "ωB97M-V_chemical_potential_less_that_with_no_outer_waters_kJ_per_mol": 6.2}], "the_first_cluster's_B3LYP-D4_atoms_Å": "Pb 0.000 0.000 0.000; N 1.151 -3.881 4.134; C 1.343 -3.127 3.001; N 0.746 -1.949 2.767; N 1.131 -1.634 1.522; N 1.904 -2.551 1.035; N 2.073 -3.516 1.940; H 0.920 -3.342 4.967; H 1.881 -4.570 4.310; O 1.587 1.608 1.164; O 1.990 -1.135 -1.281; O -1.334 -0.033 2.276; O -1.390 -2.219 -0.376; H 1.141 1.846 2.016; H 2.444 1.175 1.410; H 1.695 -1.615 -2.097; H 2.186 -1.850 -0.627; H -2.191 -0.443 2.004; H -0.856 -0.736 2.764; H -1.126 -3.119 -0.039; H -1.502 -2.317 -1.356; O -0.907 -4.717 0.499; H -1.091 -4.815 1.466; H -0.018 -5.109 0.370; O 1.740 -5.675 0.250; H 1.979 -6.561 0.560; H 2.038 -5.043 0.953; O -1.426 -4.976 3.197; H -2.064 -4.246 3.381; H -0.587 -4.697 3.622; O -3.393 -1.498 1.267; H -4.205 -1.194 0.835; H -2.776 -1.798 0.548; O 1.175 -2.704 -3.345; H 1.573 -2.570 -4.219; H 1.520 -3.580 -3.021; O -3.284 -2.971 3.594; H -3.009 -2.329 4.266; H -3.362 -2.448 2.761; O 1.342 -0.007 4.831; H 0.880 -0.258 5.645; H 1.073 -0.683 4.169; O -1.527 -2.398 -3.081; H -0.570 -2.563 -3.267; H -1.991 -3.180 -3.415; O 2.109 -5.068 -2.409; H 3.055 -5.169 -2.596; H 2.017 -5.264 -1.445; O 0.134 2.071 3.447; H -0.598 1.535 3.080; H 0.586 1.431 4.047; O 3.968 0.359 1.635; H 4.237 0.277 0.686; H 4.637 0.929 2.040; O 4.437 0.088 -1.060; H 4.441 0.952 -1.499; H 3.555 -0.304 -1.269"}, {"species": "[Pb(CH₂N₅)(OH)(H₂O)₃]", "spin": "singlet", "coordination_number": 5, "shape": "irregular, and nearest to square pyramidal", "bonds_to_the_centre": [{"donor": "ring N (like atom 2) of CH₂N₅", "B3LYP-D4_lengths_Å": [2.541], "ωB97M-V_bond_orders": [0.32]}, {"donor": "OH", "B3LYP-D4_lengths_Å": [2.236], "ωB97M-V_bond_orders": [0.58]}, {"donor": "H₂O", "B3LYP-D4_lengths_Å": [2.648, 2.773, 2.835], "ωB97M-V_bond_orders": [0.2, 0.15, 0.13]}], "ωB97M-V_charges_e": {"Pb": 1.19, "CH₂N₅": -0.66, "H₂O, on average": 0.04, "OH": -0.66}, "most_positive_proton": {"on": "O", "ωB97M-V_charge_e": 0.417, "B3LYP-D4_bond_length_Å": 0.97}, "ωB97M-V_levels_eV": {"highest filled": -8.712, "lowest empty": 0.717}, "ωB97M-V_dipole_D": 12.81, "ωB97M-V_SMD_solvation_energy_kJ_per_mol": -182.4, "CCSD_T1_diagnostic": 0.0142, "B3LYP-D4_zero_point_energy_kJ_per_mol": 355.5, "symmetry_number": 1, "searched": {"relaxations by the learned potential": 220, "constitutions ranked by DFT": 32, "forms that DFT began to relax": 9}, "other_forms": [{"form": "[Pb(CH₂N₅)(OH)(H₂O)₂]", "spin": "singlet", "shape": "seesaw", "donors": {"ring N (like atom 2) of CH₂N₅": 1, "OH": 1, "H₂O": 2}, "free_energy_above_it_with_no_outer_waters_kJ_per_mol": {"ωB97M-V": -8.9, "PBE0-D3(BJ)": -10.8, "r²SCAN-D4": -7.5, "LC-ωPBE-D3(BJ)": -12.5}}, {"form": "[Pb(CH₂N₅)(OH)(H₂O)]", "spin": "singlet", "shape": "trigonal pyramidal", "donors": {"ring N (like atom 1) of CH₂N₅": 1, "OH": 1, "H₂O": 1}, "free_energy_above_it_with_no_outer_waters_kJ_per_mol": {"ωB97M-V": -13.0, "PBE0-D3(BJ)": -10.5, "r²SCAN-D4": -4.1, "LC-ωPBE-D3(BJ)": -16.4}}], "B3LYP-D4_atoms_Å": "Pb 0.000 0.000 0.000; N 0.950 5.345 2.171; C 0.612 4.013 2.152; N 0.715 3.217 1.076; N 0.220 2.045 1.491; N -0.160 2.120 2.733; N 0.071 3.353 3.194; H 1.134 5.727 3.095; H 1.638 5.626 1.477; O -1.076 -0.487 2.509; O -2.026 0.869 -0.374; O 0.952 2.047 -1.384; O -0.225 -0.659 -2.748; H -0.837 0.388 2.902; H -0.524 -1.132 2.978; H -2.362 0.495 -1.203; H 1.865 1.871 -1.662; H 1.022 2.712 -0.652; H -0.677 -1.511 -2.850; H -0.820 -0.019 -3.169", "forms_compared_with_outer_waters": {"about": "Each is from its own search, and as DFT left it. Their free energies are by ωB97M-V and B3LYP-D4's vibrations, since the learned potential's were in doubt here.", "forms": [{"form": "[Pb(CH₂N₅)(OH)(H₂O)₃]", "spin": "singlet", "shape": "square pyramidal", "donors": {"ring N (like atom 2) of CH₂N₅": 1, "H₂O": 3, "OH": 1}, "free_energy_kJ_per_mol": 0}, {"form": "[Pb(CH₂N₅)(OH)(H₂O)₄]", "spin": "singlet", "shape": "pentagonal pyramidal", "donors": {"ring N (like atom 2) of CH₂N₅": 1, "H₂O": 4, "OH": 1}, "free_energy_kJ_per_mol": 8}, {"form": "[Pb(CH₂N₅)(OH)(H₂O)₂]", "spin": "singlet", "shape": "seesaw", "donors": {"ring N (like atom 2) of CH₂N₅": 1, "OH": 1, "H₂O": 2}, "free_energy_kJ_per_mol": 9}]}, "its_clusters_with_outer_waters": [{"hydrogen_bonds_given_to_the_outer_waters": 6, "hydrogen_bonds_taken_from_them": 8, "ωB97M-V_charge_on_them_e": -0.24, "B3LYP-D4_bonds_to_the_centre_Å": {"ring N (like atom 2) of CH₂N₅": [2.6], "OH": [2.259], "H₂O": [2.625, 2.656, 2.91]}, "ωB97M-V_chemical_potential_less_that_with_no_outer_waters_kJ_per_mol": -2.3}], "the_first_cluster's_B3LYP-D4_atoms_Å": "Pb 0.000 0.000 0.000; N 0.913 5.417 2.104; C 0.816 4.055 2.098; N 0.272 3.331 1.105; N 0.318 2.063 1.550; N 0.864 2.019 2.724; N 1.188 3.256 3.114; H 1.591 5.810 2.753; H 0.900 5.868 1.193; O -1.026 -0.845 2.264; O -2.196 0.485 -0.215; O 0.383 2.179 -1.468; O -0.811 -0.882 -2.652; H -1.634 -0.133 2.583; H -0.275 -0.838 2.905; H -2.385 0.615 -1.162; H 1.258 2.045 -1.924; H 0.521 2.842 -0.758; H -1.201 -1.730 -2.324; H -1.574 -0.302 -2.861; O -2.655 1.210 3.161; H -3.396 0.914 3.711; H -3.073 1.685 2.402; O -5.189 1.705 -1.464; H -4.747 1.953 -0.617; H -5.837 1.028 -1.218; O -3.659 2.327 0.825; H -3.060 1.606 0.435; H -3.199 3.157 0.560; O 2.670 1.562 -2.737; H 2.366 0.708 -3.142; H 2.884 2.138 -3.486; O -2.981 0.942 -3.037; H -2.553 1.828 -3.068; H -3.825 1.106 -2.556; O 1.704 -0.810 -3.646; H 0.757 -0.846 -3.356; H 1.683 -0.923 -4.608; O -1.922 -3.154 -1.587; H -2.363 -2.768 -0.785; H -1.247 -3.756 -1.239; O -2.072 4.421 -0.150; H -1.241 4.063 0.238; H -2.018 4.164 -1.095; O 1.179 -0.477 3.883; H 0.987 -0.438 4.832; H 1.132 0.466 3.568; O -3.135 -1.890 0.509; H -2.571 -2.011 1.291; H -2.868 -0.971 0.204; O -1.674 3.355 -2.764; H -1.397 3.917 -3.504; H -0.844 2.944 -2.408; O 2.458 3.747 5.538; H 3.403 3.624 5.367; H 2.019 3.576 4.661"}], "run_times": ["a search by a learned potential (OrbMol-v2, with a cheap continuum), with single points by B3LYP-D4 in C-PCM water in PySCF (27 atoms): 431 s on 16 vCPUs (AMD EPYC).", "relaxation of the likeliest forms by B3LYP-D4 in C-PCM water, in PySCF, 4 runs (18 to 26 atoms): 85 to 1,029 s each on 8 vCPUs (AMD EPYC, Intel Xeon).", "a search by a learned potential (OrbMol-v2, with a cheap continuum), with single points and forces by B3LYP-D4 in C-PCM water in PySCF, 3 runs (24 to 27 atoms): 289 to 646 s each on 16 vCPUs (AMD EPYC, Intel Xeon).", "a search by a learned potential (OrbMol-v2, with a cheap continuum), with single points by B3LYP-D4 in C-PCM water in PySCF (3 atoms): 18 s on 8 vCPUs (AMD EPYC).", "relaxation of the likeliest forms by B3LYP-D4 in C-PCM water, in PySCF (3 atoms): 17 s on 4 vCPUs (AMD EPYC).", "vibrations by B3LYP-D4 in C-PCM water, in PySCF (3 atoms): 5 s on 4 vCPUs (AMD EPYC).", "def2-TZVPD single points in PySCF, in four functionals in SMD water, and in ωB97M-V also in C-PCM and a vacuum, 12 runs (3 to 24 atoms): 11 to 907 s each on 4 vCPUs (AMD EPYC, Intel Xeon).", "vibrations by B3LYP-D4 in C-PCM water, in PySCF, 6 runs (14 to 21 atoms): 162 to 618 s each on 16 vCPUs (AMD EPYC, Intel Xeon).", "a search for forms with more bound waters by a learned potential (OrbMol-v2, with a cheap continuum), with single points by B3LYP-D4 in C-PCM water in PySCF, 2 runs (26 to 27 atoms): 120 to 201 s each on 8 vCPUs (AMD EPYC, Intel Xeon).", "a search of outer waters by a learned potential (OrbMol-v2, with a cheap continuum), 5 runs (53 to 60 atoms): 707 to 1,259 s each on 32 vCPUs (AMD EPYC, Intel Xeon).", "relaxation with outer waters by B3LYP-D4 in C-PCM water, in PySCF, 5 runs (53 to 60 atoms): 827 to 1,769 s each on 16 vCPUs (AMD EPYC, Intel Xeon).", "def2-TZVPD single points in PySCF, in three functionals in SMD water, 5 runs (53 to 60 atoms): 777 to 1,111 s each on 32 vCPUs (AMD EPYC, Intel Xeon).", "vibrations with outer waters by B3LYP-D4 in C-PCM water, in PySCF, 11 runs (53 to 59 atoms): 1,581 to 4,101 s each on 32 vCPUs (AMD EPYC, Intel Xeon)."]}